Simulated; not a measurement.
{"formula": "Cu2Au5In", "space_group": "I4/mmm", "property": "band gap", "method": {"name": "HSE06, without phonons or spin–orbit coupling", "program": "dft", "known_error": "In our tests HSE06 closed several narrow gaps, of up to 0.3 eV, and an optical one of 0.75 eV. A zero can also be false where the real crystal has a lower symmetry."}, "values": {"band_gap_eV": 0.0, "band_gap_with_spin_orbit_eV": null}, "structure": {"cell": {"a": 5.731, "c": 8.07}, "sites": [["Cu", "4c", 0, 0.5, 0], ["Au", "2a", 0, 0, 0], ["Au", "8f", 0.25, 0.25, 0.25], ["In", "2b", 0, 0, 0.5]], "relaxed_in": "r²SCAN", "starting_structure": "a calculated one from the Alexandria database"}, "ground_state": {"method": "r²SCAN", "program": "dft", "energy_above_hull_meV_per_atom": 49, "band_gap_eV": 0.0, "band_gap_with_spin_orbit_eV": 0.0, "magnetic_order": "none"}, "notes_on_the_results": {"notes": ["HSE06 with spin–orbit coupling wasn't run, since so plain a metal would have no gap with it either."]}, "run_times": {"this_property": ["HSE06 single point with band energies (8 atoms, 5×5×5 k-mesh, bands at 12 k-points): 27 s on 16 vCPUs (AMD EPYC)."]}}